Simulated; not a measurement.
{"title": "Cl₂ breaking its Cl–Cl bond, on bare NiO(100)", "sort": "an etchant's dissociation", "process": "chemical etching, by neutral molecules or atoms in a vacuum, with no ions, light or solvent", "equation": "the surface + Cl₂(g) → 2 Cl (each on 1 Ni)", "notation": "A star marks an atom that is bound to the rest of the solid, a dot a dangling bond, and (g) one molecule or atom in the gas.", "surface": "bare NiO(100).", "molecules": ["Cl₂, chlorine"], "series": [{"series": "A molecule breaks one of its bonds on a bare surface (the surface: bare NiO(100))", "what_changes": "the etchant", "here": "Cl₂"}, {"series": "A molecule breaks one of its bonds on a bare surface (the etchant: Cl₂)", "what_changes": "the surface and its site", "here": "bare NiO(100)"}], "method": {"slab": "The slab was cut from the bulk crystal, with 3 planes, of which the lowest is held. Its (111) planes of Ni have opposed moments, and the lattice is cubic, at that state's relaxed volume. Its back is bare and relaxed. For this record DFT relaxed all but the 32 held atoms of the slab's 96 (Ni₄₈O₄₈), in a periodic cell of 11.74 by 11.74 Å at 90° (1.38 nm²) that is 20 Å high.", "dft": "Plane-wave PAW DFT, with a cutoff of 540 eV (around which the plane waves fade out), the Γ point alone, Gaussian smearing of 0.01 eV and a dipole correction. Each gas is one molecule in a box, at the same cutoff. Structures were converged on r²SCAN+rVV10's own forces, to 0.03 eV/Å unless a doubt says otherwise, by our optimiser, in which a learned potential only chooses the next point. Each energy is then a single point with a search for lower electronic states, magnetic ones included. The values in HSE06-D3(BJ), rev-vdW-DF2 and RPBE are such single points on r²SCAN+rVV10's structures, and not those methods' own minima or saddles. RPBE has no dispersion term, so can put a state that dispersion binds, as it does a large adsorbed molecule, far too high.", "search": "Paths were searched with the potential PET-MAD (PET-MAD-S 1.6, learned from r²SCAN without spin), with D3(BJ) added. From 1 choice of reacting atoms it relaxed 128 poses with the bonds half made, tried to climb from 12 of them to saddles, and drove the bonds from 16 other starts, and found 16 paths, repeats included. One of the lowest paths was then tried in DFT. A lower path, or another reaction altogether, may exist. Any barrier between the gas and the path's start wasn't searched for in DFT. Beside those counts, a second search from 26 new starts, with another learned potential, offered DFT two further paths. The lowest product was sought from poses of the whole gas, and then by 655 relaxations in another learned potential, with the fragments set down at random sites or as in like cases' products. DFT relaxed 3 of the forms that those searches gave. The times that are listed leave out those searches' runs on the potentials.", "zero_point_terms": "They are harmonic, from the vibrations of 12 atoms at and around the reacting bonds, with all the others held.", "warnings": "The optimiser's points go through the program's interface for dynamics, which can warn of a trajectory's energy whenever the search jumps to an unrelated structure. A real change of electronic state at a given structure shows against its single point, and is then listed as a doubt."}, "known_errors": ["This sort of step hasn't been checked against measurements. Where 17 saddles from the same search were set against experiments, mostly for small molecules on silicon and metals, r²SCAN+rVV10's energy from the gas was off by 0.38 eV on average (70% of their mean size), and too low in 16.", "In a random 44 steps with a whole barrier, a harder search from another seed moved that by a mean 0.04 eV (3%), and lowered no highest saddle by over 0.05 eV, but in two it found only a barrier 0.3 or 0.5 eV (5 or 48%) higher. Of eight with a partial or stray path, it lowered one by 1.05 eV (75% of those barriers' mean). Of 11 with no barrier, it gave a saddle in one. ", "Energies are electronic ones, extrapolated to no smearing, with no zero-point, thermal or entropy terms and no spin–orbit coupling. They hold for this slab and coverage, and the slab's size wasn't varied for this case."], "doubts": ["No Hubbard U is applied to Ni.", "Some of these results are doubtful; see the notes after them."], "reacting_bonds": {"mechanism_searched": "One Cl–Cl bond parts. The halves were drawn towards open atoms of the surface, but are free to end anywhere, or to part further.", "site_and_mechanism": "with Cl drawn to Ni and Cl to O", "bonds_to_break": ["Cl97–Cl98"], "pairs_that_the_search_drew_together": ["Ni65–Cl97", "O81–Cl98"]}, "outcome": "No barrier was found along this path. DFT followed it downhill to the reacted state. It starts 0.21 eV below the reactants apart, with the gas's nearest atom 3.7 Å from one of the surface's. The lowest product found is Cl (on 1 Ni) + Cl (on 2 Ni). The product's fragments have taken electrons from the slab's valence band, which all but closes its gap. Semilocal DFT tends to spread such holes out, and so probably puts this product too low.", "values": [{"quantity": "barrier from the path's start to its end", "definition": "No saddle was found, in r²SCAN+rVV10. The other methods didn't test that.", "eV": {"r²SCAN+rVV10": 0.0}}, {"quantity": "reaction energy", "definition": "The energy of the path's end less that of the reactants apart. It's negative where the step releases energy. The product is the minimum in which this path ends, and may not be the lowest.", "eV": {"r²SCAN+rVV10": -1.74, "HSE06-D3(BJ)": -0.3, "rev-vdW-DF2": -2.38, "RPBE": -1.48}, "agreement": "The slab's 3 methods with dispersion agree on the sign, and span 2.08 eV, or 120% of r²SCAN+rVV10's value. RPBE, without dispersion, has the same sign as r²SCAN+rVV10.", "zero_point_term_to_add_eV": {"r²SCAN+rVV10": 0.01}}, {"quantity": "reaction energy to the lowest product found", "definition": "The energy of the same bond's splitting, to the lowest product of a separate search over sites and conformers, which a learned potential proposed and DFT relaxed. No path to that product was calculated. This case's series take this value. In it Cl97 is bonded to Ni68; Cl98 is bonded to Ni70 and Ni74. r²SCAN+rVV10 chose that product, and in HSE06-D3(BJ) the record's other one is lower.", "eV": {"r²SCAN+rVV10": -1.91, "HSE06-D3(BJ)": -0.08, "rev-vdW-DF2": -2.73, "RPBE": -1.86}, "agreement": "The slab's 3 methods with dispersion agree on the sign, and span 2.65 eV, or 139% of r²SCAN+rVV10's value. RPBE, without dispersion, has the same sign as r²SCAN+rVV10."}], "notes": ["HSE06-D3(BJ)'s values are less sure, since the program warned of the surface before the step and the path's end (dispersion reference change).", "D3's coefficients for Ni switch near these structures, by a step of about 0.06 eV for each such atom, so HSE06-D3(BJ)'s values, and any that build on them, are less sure."], "states": {"about": "All of these are r²SCAN+rVV10's, unless a key names another method. An atom's number is its place in the cell, and a bonded neighbour is any atom within about 1.3 times the sum of the covalent radii, which at a saddle can be a mere contact. Energies count from the surface before the step, with any arriving gas far away. Atoms' moments are Hirshfeld's. A slab's gap and edges are those of the whole thin slab at its k-points, surface states and underside included, so they aren't the material's own. Where a molecule has no bound empty level, its LUMO is a state of its box. The dipole is the whole cell's, and is positive where its positive end is on top.", "in_order": [{"state": "the surface before the step", "is": "a minimum", "bonded_neighbours_Å": {"Ni65": "O49 2.04, O93 2.07, O96 2.07, O84 2.08, O81 2.08", "O81": "Ni33 2.06, Ni73 2.07, Ni74 2.07, Ni66 2.08, Ni65 2.08"}, "bader_charges_e": {"Ni65": 1.25, "O81": -1.25}, "moments_muB": {"cell": 0.0, "Ni1": 1.6, "Ni2": 1.6, "Ni3": 1.6, "Ni4": 1.6}, "gap_eV": {"r²SCAN+rVV10": 1.88, "HSE06-D3(BJ)": 3.6}, "band_edges_from_the_vacuum_eV": {"r²SCAN+rVV10": {"highest_filled": -4.78, "lowest_empty": -2.9}, "HSE06-D3(BJ)": {"highest_filled": -5.6, "lowest_empty": -2.0}}, "dipole_e_Å": 0.0}, {"state": "the arriving gas", "is": "a molecule of Cl₂", "lengths_Å": {"Cl97–Cl98": 1.99}, "bonded_neighbours_Å": {"Cl97": "Cl98 1.99", "Cl98": "Cl97 1.99"}, "bader_charges_e": {"Cl97": 0.0, "Cl98": 0.0}, "homo_lumo_gap_eV": {"r²SCAN+rVV10": 3.47, "HSE06-D3(BJ)": 4.75}}, {"state": "the path's start", "is": "no minimum, but the point from which DFT's free relaxation began, as the potential's search placed it", "energy_eV": -0.21, "lengths_Å": {"Cl97–Cl98": 2.0, "Ni65–Cl97": 3.69, "O81–Cl98": 3.94}}, {"state": "the path's end", "is": "a minimum", "energy_eV": -1.74, "lengths_Å": {"Cl97–Cl98": 3.06, "Ni65–Cl97": 2.21, "O81–Cl98": 3.31}, "bonded_neighbours_Å": {"Ni65": "O81 2.10, O84 2.11, O93 2.13, O96 2.14, Cl97 2.21", "O81": "Ni33 2.00, Ni73 2.04, Ni74 2.04, Ni66 2.10, Ni65 2.10", "Cl97": "Ni65 2.21", "Cl98": "Ni66 2.21"}, "bader_charges_e": {"Ni65": 1.28, "O81": -1.22, "Cl97": -0.48, "Cl98": -0.48, "sum over the atoms from the gas": -0.97}, "moments_muB": {"cell": -2.0, "Ni66": -1.64, "Ni65": -1.64, "Ni68": -1.61, "Ni67": -1.61}, "gap_eV": {"r²SCAN+rVV10": 0.2, "HSE06-D3(BJ)": 0.7}, "dipole_e_Å": -0.98, "other_bonds_since_the_reactants": "Ni66–Cl98 formed"}]}, "structures": {"about": "Positions in Å of the reacting groups and the atoms that hold them, with the vacuum along +z. The minima and saddles are r²SCAN+rVV10's. The slab is periodic in its plane, so two bonded atoms may be printed a cell apart.", "the path's start": "Ni33 13.20 13.20 8.06; O49 11.74 11.73 8.06; Ni65 11.72 11.73 10.12; Ni66 11.72 14.66 10.11; Ni73 14.65 11.73 10.11; Ni74 14.65 14.66 10.10; O81 13.19 13.20 10.12; O84 13.19 10.26 10.12; O93 10.26 13.20 10.12; O96 10.26 10.26 10.12; Cl97 11.91 11.55 13.80; Cl98 12.79 13.32 14.03", "the path's end": "Ni33 13.19 13.20 8.06; O49 11.69 11.77 8.06; Ni65 11.73 11.73 10.28; Ni66 11.73 14.67 10.27; Ni73 14.64 11.74 10.11; Ni74 14.64 14.67 10.11; O81 13.22 13.20 10.06; O84 13.21 10.24 10.06; O93 10.24 13.20 9.90; O96 10.22 10.24 10.04; Cl97 11.54 11.67 12.48; Cl98 11.54 14.73 12.47"}, "notes_on_the_results": {"doubts": ["The program warned of the lowest product in HSE06-D3(BJ) (dispersion reference change).", "The total spin changes between the path's start and the path's end. The crossing between the spin states wasn't calculated, and may lie higher or slow the step."]}, "run_times": ["search for the step's paths with the learned potential PET-MAD and D3(BJ) (98 atoms): 1,565 s on 16 vCPUs (AMD EPYC).", "starts for a second search with the learned potential PET-MAD and D3(BJ) (98 atoms): 268 s on 8 vCPUs (AMD EPYC).", "searches for saddles and their ends with a learned potential, and not DFT (98 atoms): 25 s on one shared H100.", "single points on a second search's paths with the learned potential PET-MAD and D3(BJ) (98 atoms): 64 s on 4 vCPUs (AMD EPYC).", "r²SCAN+rVV10 relaxation, with the learned potential PET-MAD choosing the steps, 4 runs (96 to 98 atoms): 244 to 2,233 s each on 16 vCPUs (AMD EPYC, AMD EPYC 9755, Intel Xeon 6975P-C).", "r²SCAN+rVV10 single point, with a search for lower electronic states, 6 runs (96 to 98 atoms): 445 to 770 s each on 16 vCPUs (AMD EPYC, AMD EPYC 9755, Intel Xeon 6975P-C).", "r²SCAN+rVV10 relaxation of a molecule in the DFT code, with the learned potential PET-MAD choosing the steps (2 atoms): 11 s on 8 vCPUs (AMD EPYC).", "r²SCAN+rVV10 single point of a molecule in the DFT code, with a search for lower electronic states (2 atoms): 11 s on 8 vCPUs (AMD EPYC).", "r²SCAN+rVV10 search for saddles and their ends in the DFT code, with the learned potential PET-MAD choosing the steps (98 atoms): 1,103 s on 16 vCPUs (AMD EPYC).", "rev-vdW-DF2 single point, with a search for lower electronic states, 3 runs (96 to 98 atoms): 349 to 626 s each on 16 vCPUs (AMD EPYC, AMD EPYC 9755, Intel Xeon).", "RPBE single point, with a search for lower electronic states, 3 runs (96 to 98 atoms): 239 to 433 s each on 16 vCPUs (AMD EPYC 9755, Intel Xeon).", "HSE06-D3(BJ) single point, with a search for lower electronic states (98 atoms): 47 s on one H100.", "rev-vdW-DF2 single point of a molecule in the DFT code, with a search for lower electronic states (2 atoms): 10 s on 8 vCPUs (AMD EPYC).", "RPBE single point of a molecule in the DFT code, with a search for lower electronic states (2 atoms): 5 s on 8 vCPUs (AMD EPYC).", "HSE06-D3(BJ) single point of a molecule in the DFT code, with a search for lower electronic states (2 atoms): 11 s on 8 vCPUs (AMD EPYC).", "HSE06-D3(BJ) single point, with a search for lower electronic states, 2 runs (96 to 98 atoms): 19 to 22 s each on one H200.", "r²SCAN+rVV10 force constants by finite differences in the DFT code, 2 runs (96 to 98 atoms): 1,101 to 1,568 s each on 16 vCPUs (AMD EPYC).", "r²SCAN+rVV10 force constants by finite differences in the DFT code (2 atoms): 37 s on 8 vCPUs (AMD EPYC)."]}